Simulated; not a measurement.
{"formula": "Sr2Zn15Ga2", "space_group": "R-3m", "property": "electric field gradients and quadrupole couplings", "method": {"name": "r²SCAN", "program": "dft", "known_error": "In our tests on 74 crystals, 83 quadrupole couplings of various elements lay typically 10% from the measured ones, and within 25% four times in five, though small ones can be far off."}, "notes": ["The gradients are for atoms at rest. Vzz is the tensor's principal value of largest size. A coupling is the size of eQVzz/h, for the isotope's tabulated quadrupole moment Q (Stone, IAEA, INDC(NDS)-0833, 2021). A site's number counts its element's sites in the structure's order."], "caution": "Some of these results are doubtful; see the notes after them.", "values": {"sites": {"Sr": {"Vzz_1e21_V_per_m2": 0.15, "asymmetry": 0.0, "isotope": "87Sr", "quadrupole_coupling_size_MHz": 1.1, "highest_NQR_line_MHz": 0.183}, "Zn1": {"Vzz_1e21_V_per_m2": -2.32, "asymmetry": 0.22, "isotope": "67Zn", "quadrupole_coupling_size_MHz": 6.83, "highest_NQR_line_MHz": 2.03}, "Zn2": {"Vzz_1e21_V_per_m2": 3.88, "asymmetry": 0.58, "isotope": "67Zn", "quadrupole_coupling_size_MHz": 11.4, "highest_NQR_line_MHz": 3.24}, "Zn3": {"Vzz_1e21_V_per_m2": 1.18, "asymmetry": 0.61, "isotope": "67Zn", "quadrupole_coupling_size_MHz": 3.49, "highest_NQR_line_MHz": 0.984}, "Ga": {"Vzz_1e21_V_per_m2": -6.08, "asymmetry": 0.0, "Vzz_axis": "along c (towards a neighbouring Ga)", "isotope": "69Ga", "quadrupole_coupling_size_MHz": 25.1, "highest_NQR_line_MHz": 12.6}}}, "structure": {"cell": {"a": 9.132, "c": 13.144}, "sites": [["Sr", "6c", 0, 0, 0.3376], ["Zn", "9d", 0.5, 0, 0.5], ["Zn", "18f", 0.2962, 0, 0], ["Zn", "18h", 0.1639, 0.8361, 0.4911], ["Ga", "6c", 0, 0, 0.0977]], "relaxed_in": "r²SCAN", "starting_structure": "a calculated one from the Alexandria database"}, "ground_state": {"method": "r²SCAN", "program": "dft", "energy_above_hull_meV_per_atom": 67, "magnetic_order": "none"}, "notes_on_the_results": {"notes": ["By Löwdin's projections, Ga's p orbital along the axis of Vzz holds 1.00 electrons, and the two across it 1.09 each on average. These counts move charge from anions to cations, so they compare only between sites with like neighbours, and to about 0.03 electron. In our tests an imbalance of under 0.2 electron followed the gradient poorly.", "At Sr, Zn1, Zn2 and Zn3, a coarser mesh of k-points may change the gradient by up to a quarter, or by 0.04 × 10²¹ V/m² where it is small."]}, "run_times": {"this_property": ["r²SCAN single point with electric field gradients, 2 runs (19 atoms): 28 s (400 k-points) and 35 s (720 k-points) on 16 vCPUs (Intel Xeon).", "r²SCAN single point (19 atoms, 400 k-points): 40 s on 16 vCPUs (Intel Xeon).", "Together these used 27 vCPU-minutes."]}}